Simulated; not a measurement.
{"material": "amorphous Si₅₇Al₂₃B₁₂Ba₈ oxynitride with 48% N", "family": "silicate glasses and oxynitrides", "design": {"base": "Si", "second": "Al", "second_percent": 23, "third": "B", "third_percent": 12, "fourth": "Ba", "fourth_percent": 8, "nitrogen": 48}, "nominal_atomic_percent": {"Al": 9.55, "B": 4.98, "Ba": 3.32, "N": 28.06, "O": 30.4, "Si": 23.68}, "method": "One cell of this glass, which learned potentials quenched from the melt and DFT then relaxed. One cell's values scatter about the glass's. Springs kept the hot anions from pairing. So fast a quench leaves more disorder than a real glass has, and the composition may really crystallise or unmix. VASP then calculated the cells in r²SCAN+rVV10 at one k-point, without spin. A learned potential proposes how the ions follow a strain or a field, and directions in which it slides are pinned. That can leave one cell's modulus a fifth too high. The moduli are Voigt's averages, an upper bound. Neighbours are counted within 1.32 times the cation's usual distance to its three nearest anions, and their means are over the cations. The mean bond length averages each kind of bond's median. The formation energy is from the elements' crystals and molecules, with no correction. The electrons' responses are plain r²SCAN's. The spectrum is of independent electrons on a finer mesh, with the empty bands raised by HSE06's shift. Tauc's line is fitted where α is 30,000 to 200,000 per cm, and no gap is given where it ends well below the cells' lowest transitions. The index is at 633 nm, from ε∞ in a finite field, with that spectrum's dispersion.", "check_against_measurements": {"summary": "Against measurements on dense films and bulk glasses of oxides and oxynitrides, this method's mean error, and its root-mean-square error in a change, were: density 1% low and 5% (45 cases); Young's modulus 18% low and 21% (29 cases); index 1% high and 3% (34 cases); dielectric constant κ 3% low and 37% (76 cases); Tauc gap 13% low and 23% (31 cases, and 1 with no value). Over amorphous materials of all sorts, they were 1% high and 2% for 50 bond lengths, and 1% high and 13% for 53 coordination numbers. No formation energy or thermal conductivity was compared.", "properties": {"density": {"bar": "met", "least_change_taken_as_resolved": "12%"}, "Young's modulus": {"bar": "missed, with an error in a change of 21% (23% among films), against a bar of 11% and 64% for predicting no change", "least_change_taken_as_resolved": "26%"}, "refractive index": {"bar": "missed, with an error in a change of 4.1% among films, against a bar of 3.5% and 19% for predicting no change", "least_change_taken_as_resolved": "7%"}, "dielectric constant κ": {"bar": "missed, with an error in a change of 37% (45% among films), against a bar of 15% and 90% for predicting no change", "least_change_taken_as_resolved": "45%"}, "Tauc gap": {"bar": "missed, with an error in a change of 23%, against a bar of 9% and 39% for predicting no change", "least_change_taken_as_resolved": "26%"}, "mean bond length": {"bar": "missed, with an error in a change of 2.7% among films, against a bar of 2% and 22% for predicting no change", "least_change_taken_as_resolved": "4%"}, "mean coordination number": {"bar": "missed, with an error in a change of 13% (15% among films), against a bar of 10% and 69% for predicting no change", "least_change_taken_as_resolved": "17%"}}}, "caution": "Some of these results are doubtful; see the notes after them.", "atoms_in_the_cell": {"Al": 10, "B": 5, "Ba": 3, "N": 29, "O": 32, "Si": 25}, "density_g_per_cm3": 3.03, "youngs_modulus_gpa": 116.86, "mean_coordination": 4.186, "mean_bond_length_angstrom": 1.853, "formation_energy_ev_per_atom": -2.044, "static_dielectric_constant": 7.589, "refractive_index": 1.778, "tauc_gap_ev": 4.861, "bulk_modulus_gpa": 71.169, "shear_modulus_gpa": 47.646, "electronic_dielectric_constant": 3.091, "hse06_gap_between_levels_at_gamma_ev": 4.086, "failures": [], "structure_from_the_learned_potential": {"cubic_cell_side_angstrom": 10.912, "positions_angstrom": {"Al": [[1.503, 6.623, 8.52], [1.232, 3.821, 0.282], [9.3, 5.608, 8.788], [8.567, 10.905, 4.532], [6.612, 5.975, 8.255], [0.635, 8.245, 0.492], [2.901, 10.348, 6.803], [5.351, 4.182, 4.242], [7.052, 5.211, 2.228], [8.283, 2.638, 3.21]], "B": [[1.349, 4.038, 8.554], [3.447, 5.386, 3.731], [2.359, 10.357, 0.029], [2.475, 9.987, 4.564], [10.83, 4.201, 6.88]], "Ba": [[2.248, 2.468, 3.774], [5.567, 9.629, 10.119], [6.724, 2.94, 9.881]], "N": [[2.586, 4.182, 7.761], [9.958, 10.032, 9.012], [10.564, 7.206, 5.333], [5.764, 1.358, 7.448], [9.386, 3.154, 1.859], [4.619, 8.768, 1.984], [5.044, 7.952, 5.548], [0.197, 4.997, 8.171], [0.535, 8.262, 7.924], [2.661, 9.676, 3.208], [3.405, 10.87, 0.615], [8.135, 5.386, 7.448], [7.446, 0.368, 9.346], [8.575, 5.867, 1.441], [7.478, 3.078, 6.101], [9.372, 7.284, 9.809], [3.161, 6.859, 3.833], [6.242, 5.445, 5.399], [2.277, 6.693, 6.598], [1.346, 9.721, 10.344], [5.161, 2.407, 4.655], [2.094, 7.66, 1.361], [0.682, 4.57, 5.682], [4.084, 4.548, 2.735], [2.225, 8.911, 5.587], [4.408, 6.476, 0.654], [9.276, 1.717, 4.516], [3.402, 4.675, 4.995], [6.159, 6.689, 2.96]], "O": [[1.349, 3.229, 9.588], [7.565, 5.606, 9.85], [8.382, 9.966, 3.067], [10.761, 5.293, 3.081], [9.52, 9.698, 5.4], [5.29, 4.826, 8.25], [3.111, 6.13, 9.339], [2.77, 0.251, 5.218], [4.668, 0.546, 2.885], [4.194, 9.495, 7.589], [4.163, 3.894, 10.35], [1.648, 10.847, 7.867], [2.472, 4.966, 0.764], [6.749, 9.757, 7.116], [6.029, 4.408, 1.02], [6.739, 0.516, 4.885], [1.189, 6.951, 10.232], [10.314, 8.712, 1.587], [10.762, 4.859, 0.372], [9.03, 4.985, 4.958], [6.847, 7.682, 0.492], [8.513, 10.149, 0.454], [10.035, 3.11, 6.96], [7.111, 3.985, 3.437], [7.027, 1.568, 2.526], [9.721, 1.457, 10.577], [8.835, 8.053, 7.275], [7.725, 7.708, 4.975], [5.914, 7.583, 8.184], [8.528, 0.834, 6.943], [0.957, 2.394, 1.247], [10.305, 0.447, 1.969]], "Si": [[0.963, 7.855, 6.23], [7.701, 4.768, 5.947], [6.297, 6.961, 4.646], [5.531, 8.691, 7.052], [8.148, 6.725, 0.047], [0.737, 9.907, 8.77], [5.548, 7.41, 1.566], [9.694, 8.397, 8.573], [9.376, 9.992, 1.836], [6.14, 1.998, 5.982], [3.854, 4.676, 8.926], [2.325, 4.96, 6.211], [9.869, 4.804, 1.71], [3.058, 8.07, 2.617], [4.413, 4.771, 1.009], [8.927, 0.096, 10.042], [5.913, 1.251, 3.618], [3.379, 7.529, 5.414], [10.508, 5.552, 4.674], [8.938, 2.188, 6.092], [3.896, 10.3, 2.122], [9.096, 8.191, 5.659], [7.11, 0.365, 7.707], [10.306, 1.873, 1.186], [2.674, 6.538, 0.208]]}}, "structure_relaxed_by_dft": {"cubic_cell_side_angstrom": 10.889, "positions_angstrom": {"Al": [[1.495, 6.598, 8.49], [1.225, 3.805, 0.277], [9.297, 5.577, 8.801], [8.539, 10.872, 4.528], [6.613, 5.949, 8.264], [0.632, 8.234, 0.479], [2.917, 10.353, 6.806], [5.336, 4.18, 4.241], [7.037, 5.208, 2.23], [8.258, 2.629, 3.205]], "B": [[1.36, 4.006, 8.522], [3.445, 5.385, 3.712], [2.34, 10.384, 0.023], [2.478, 9.978, 4.558], [10.809, 4.192, 6.856]], "Ba": [[2.328, 2.431, 3.717], [5.552, 9.649, 10.113], [6.727, 2.946, 9.883]], "N": [[2.598, 4.137, 7.726], [9.928, 10.025, 8.988], [10.552, 7.186, 5.315], [5.726, 1.336, 7.436], [9.36, 3.152, 1.855], [4.591, 8.771, 1.974], [5.043, 7.936, 5.546], [0.207, 4.986, 8.15], [0.534, 8.258, 7.904], [2.626, 9.673, 3.198], [3.378, 0.022, 0.624], [8.134, 5.366, 7.449], [7.423, 0.39, 9.334], [8.562, 5.87, 1.458], [7.463, 3.065, 6.103], [9.358, 7.276, 9.796], [3.148, 6.855, 3.826], [6.239, 5.436, 5.383], [2.271, 6.67, 6.582], [1.336, 9.723, 10.324], [5.147, 2.4, 4.649], [2.073, 7.636, 1.362], [0.691, 4.558, 5.659], [4.079, 4.536, 2.718], [2.231, 8.901, 5.581], [4.392, 6.478, 0.637], [9.243, 1.703, 4.499], [3.43, 4.676, 4.984], [6.141, 6.693, 2.949]], "O": [[1.351, 3.209, 9.564], [7.567, 5.587, 9.849], [8.337, 9.93, 3.066], [10.756, 5.282, 3.059], [9.518, 9.681, 5.382], [5.294, 4.799, 8.238], [3.1, 6.091, 9.3], [2.807, 0.261, 5.214], [4.634, 0.562, 2.889], [4.17, 9.447, 7.607], [4.162, 3.871, 10.329], [1.64, 10.848, 7.843], [2.468, 4.947, 0.752], [6.729, 9.728, 7.128], [6.023, 4.427, 1.007], [6.718, 0.496, 4.878], [1.194, 6.952, 10.196], [10.279, 8.684, 1.571], [10.725, 4.84, 0.345], [9.017, 4.97, 4.946], [6.832, 7.677, 0.487], [8.479, 10.13, 0.45], [10.033, 3.081, 6.943], [7.084, 3.969, 3.424], [7.006, 1.552, 2.513], [9.708, 1.461, 10.557], [8.824, 8.034, 7.255], [7.72, 7.692, 4.959], [5.91, 7.552, 8.192], [8.501, 0.818, 6.919], [0.955, 2.383, 1.249], [10.264, 0.44, 1.973]], "Si": [[0.967, 7.85, 6.215], [7.691, 4.758, 5.95], [6.29, 6.953, 4.632], [5.515, 8.657, 7.061], [8.142, 6.722, 0.061], [0.728, 9.907, 8.75], [5.523, 7.413, 1.556], [9.671, 8.387, 8.558], [9.337, 9.96, 1.835], [6.114, 1.992, 5.98], [3.848, 4.638, 8.893], [2.335, 4.935, 6.187], [9.849, 4.8, 1.702], [3.03, 8.061, 2.613], [4.399, 4.769, 0.994], [8.906, 0.105, 10.02], [5.896, 1.241, 3.617], [3.379, 7.505, 5.41], [10.499, 5.533, 4.656], [8.926, 2.175, 6.075], [3.858, 10.299, 2.118], [9.094, 8.17, 5.64], [7.089, 0.363, 7.697], [10.278, 1.868, 1.192], [2.658, 6.529, 0.205]]}}, "notes_on_the_results": {"known_limit": "Over the 6 cells of amorphous Si₅₇Al₂₃B₁₂Ba₈ oxynitride with 48% N, 6 of the 30 B atoms have only two neighbours. The learned potential's fast quench often leaves such atoms, so boron's coordination here, and the properties that depend on it, needn't be a real glass's."}, "run_times": ["melt and quench on the learned potential PET-MAD-S 1.6, 6 runs (99 to 104 atoms): 3,962 to 8,612 s each on 4 vCPUs (AMD EPYC, Intel Xeon).", "r²SCAN+rVV10 relaxation in VASP, 6 runs (99 to 104 atoms): 220 to 1,018 s each on 16 vCPUs (AMD EPYC, Intel Xeon).", "r²SCAN response to a field in VASP, 4 runs (99 to 104 atoms): 617 to 1,167 s each on 16 vCPUs (AMD EPYC, Intel Xeon).", "r²SCAN+rVV10 force constants in VASP, 4 runs (99 to 104 atoms): 449 to 673 s each on 16 vCPUs (AMD EPYC, Intel Xeon).", "r²SCAN+rVV10 elastic constants in VASP, 6 runs (99 to 104 atoms): 813 to 1,062 s each on 16 vCPUs (AMD EPYC).", "HSE06 levels in VASP, 4 runs (99 to 104 atoms): 146 to 192 s each on 16 vCPUs (AMD EPYC, Intel Xeon).", "r²SCAN optical spectrum in VASP, 4 runs (99 to 104 atoms): 390 to 629 s each on 16 vCPUs (AMD EPYC, Intel Xeon)."]}